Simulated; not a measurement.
{"formula": "Zr2PdAs2", "space_group": "P6_3/mmc", "property": "electric field gradients and quadrupole couplings", "method": {"name": "r²SCAN", "program": "dft", "known_error": "In our tests on 74 crystals, 83 quadrupole couplings of various elements lay typically 10% from the measured ones, and within 25% four times in five, though small ones can be far off."}, "notes": ["The gradients are for atoms at rest. Vzz is the tensor's principal value of largest size. A coupling is the size of eQVzz/h, for the isotope's tabulated quadrupole moment Q (Stone, IAEA, INDC(NDS)-0833, 2021). A site's number counts its element's sites in the structure's order."], "caution": "Some of these results are doubtful; see the notes after them.", "structure": {"cell": {"a": 4.089, "c": 13.042}, "sites": [["Zr", "4f", "1/3", "2/3", 0.6072], ["Pd", "2b", 0, 0, 0.25], ["As", "2a", 0, 0, 0], ["As", "2c", "1/3", "2/3", 0.25]], "relaxed_in": "r²SCAN", "starting_structure": "a calculated one from the Alexandria database"}, "values": {"sites": {"Zr": {"Vzz_1e21_V_per_m2": -1.13, "asymmetry": 0.0, "isotope": "91Zr", "quadrupole_coupling_size_MHz": 4.82, "highest_NQR_line_MHz": 1.45}, "Pd": {"Vzz_1e21_V_per_m2": null}, "As1": {"Vzz_1e21_V_per_m2": 2.39, "asymmetry": 0.0, "Vzz_axis": "along c", "isotope": "75As", "quadrupole_coupling_size_MHz": 18.0, "highest_NQR_line_MHz": 9.0}, "As2": {"Vzz_1e21_V_per_m2": -3.49, "asymmetry": 0.0, "Vzz_axis": "along c", "isotope": "75As", "quadrupole_coupling_size_MHz": 26.3, "highest_NQR_line_MHz": 13.1}}}, "ground_state": {"method": "r²SCAN", "program": "dft", "energy_above_hull_meV_per_atom": 78, "magnetic_order": "none"}, "notes_on_the_results": {"notes": ["In 10²¹ V/m², Vzz comes out as +2.96 (asymmetry 0.00) at Pd. That isn't given as a value, since it's what is left of large parts that cancel, on which our codes have disagreed.", "By Löwdin's projections, As1's p orbital along the axis of Vzz holds 1.28 electrons, and the two across it 1.31 each on average; As2's p orbital along the axis of Vzz holds 1.36 electrons, and the two across it 1.26 each on average. These counts move charge from anions to cations, so they compare only between sites with like neighbours, and to about 0.03 electron. In our tests an imbalance of under 0.2 electron followed the gradient poorly.", "At Zr, a coarser mesh of k-points may change the gradient by up to a quarter, or by 0.04 × 10²¹ V/m² where it is small."]}, "run_times": {"this_property": ["r²SCAN single point with electric field gradients (10 atoms, 2,800 k-points): 13 s on 16 vCPUs (AMD EPYC).", "r²SCAN single point with electric field gradients (10 atoms, 1,280 k-points): 25 s on 4 vCPUs (Intel Xeon).", "r²SCAN single point (10 atoms, 576 k-points): 30 s on 4 vCPUs (Intel Xeon).", "Together these used 7.1 vCPU-minutes."]}}